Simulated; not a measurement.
{"formula": "Ba2Pt2In3Sn", "space_group": "Cm", "property": "optical response and colour of a metal", "method": {"name": "r²SCAN", "program": "dft", "known_error": "In our tests on 21 metals, its reflectance near 633 nm missed the measured one by 4 percentage points in the median, but by 19 to 28 in copper, TiN and AuAl₂, and in an earlier test by 38 in VN."}, "notes": ["The spectrum is that of independent particles, without local fields or spin–orbit coupling. The free electrons' damping isn't calculated, but taken as 0.1 eV. The transitions between bands are smeared by 0.1 eV, and their lifetimes, which would smooth peaks and dips, are left out.", "A reflectance is a flat surface's at normal incidence, and the colour is that of its mirror reflection in daylight. They and ε are means over polarisations. The film is free-standing and has that mean ε, and the sunlight is AM1.5G. The sphere is far smaller than the wavelength, and a value for a range is a mean over photon energy.", "The lowest plasmon is taken as the first energy at which ε₁ rises through zero with an ε₂ under 2, or under 5 if that zero is sharp. The strongest peak of energy loss can lie far higher. Over 8 eV ε₁ often grazes zero, so the plasmon can be many eV wide, and another zero could have counted. Its energy hasn't been tested against measurement."], "structure": {"cell": {"a": 12.3, "b": 4.498, "c": 7.901, "beta": 89.92}, "sites": [["Ba", "2a", 0, 0, 0], ["Ba", "2a", 0.1015, 0, 0.5028], ["Pt", "2a", 0.2734, 0, 0.9956], ["Pt", "2a", 0.8254, 0, 0.5025], ["In", "2a", 0.3825, 0, 0.305], ["In", "2a", 0.3871, 0, 0.692], ["In", "2a", 0.7161, 0, 0.194], ["Sn", "2a", 0.718, 0, 0.8084]], "relaxed_in": "r²SCAN", "starting_structure": "a calculated one from the Open Quantum Materials Database"}, "values": {"unscreened_plasma_energy_of_free_electrons_eV": 3.63, "least_unscreened_plasma_energy_over_polarisations_eV": 3.11, "polarisation_of_plasmon_and_onset": "in the direction in which the crystal conducts best", "lowest_plasmon_eV": 11.1, "interband_onset_eV": null, "reflectance_percent": {"450 nm": 45, "550 nm": 48, "633 nm": 51, "650 nm": 52}, "permittivity_at_633_nm": {"ε1": -1.7, "ε2": 15}, "interband_ε2": {"0.5 eV": 54, "0.75 eV": 36, "1 eV": 24, "1.25 eV": 20, "1.5 eV": 19, "2 eV": 14, "3 eV": 11, "5 eV": 5.3}, "plasmonic_quality_−ε1/ε2_at_633_nm": 0.12, "colour_CIELAB": {"L*": 75, "a*": 1, "b*": 3, "C*": 4}, "sunlight_absorbed_by_an_opaque_piece_percent": 45, "daylight_through_a_10_nm_film_percent": 33, "width_of_hyperbolic_range_eV": 0.0, "absorption_of_a_small_sphere_in_water_um2_per_um3": {"400 to 700 nm": 21, "700 to 1350 nm": 6.9}, "mean_interband_ε2_from_800_to_2500_nm": 28}, "ground_state": {"method": "r²SCAN", "program": "dft", "energy_above_hull_meV_per_atom": 14, "magnetic_order": "none"}, "notes_on_the_results": {"notes": ["The free electrons' plasma energy is 3.63 eV (4.1 along b, 3.6 nearly perpendicular to the ab plane and 3.1 at 3° from a). The plasmon is given for light polarised in the direction in which the crystal conducts best. That polarisation's ε₁ first rises through zero at 1.19 eV, but with an ε₂ of 19 that is too damped to count as a plasmon. The lowest zero that is sharp, or has little loss, is the plasmon at 11.10 eV.", "For light polarised in the direction in which the crystal conducts best, the ε₂ of the transitions between bands is already over 1 at 0.3 eV, the lowest energy that is looked at, so no onset is given. A clear window, in which it stays under 1 just above the plasmon, is looked for only where the plasmon lies under 5 eV.", "At 633 nm, depending on the polarisation, the reflectance runs from 49 to 54%, a contrast of 5 points.", "The absorption of a small sphere of it in water has no strong, clear peak between 0.5 and 5 eV, but rises to 89 μm² per μm³ by 5 eV. The sphere's plasmon needs ε₁ near −3.5 and a small ε₂.", "From 3.72 eV to 6.18 eV, ε₁ is negative for one polarisation and positive for another, and that is the widest of several such stretches. But to count as hyperbolic it has to be larger in size than ε₂ in both, and no such range is 0.05 eV wide. Within that stretch it comes nearest at 4.56 eV, where ε is −3.8 + 5.1i along c and 1.7 + 5.9i along a."]}, "run_times": {"this_property": ["r²SCAN single point with independent-particle optics (8 atoms, 288 k-points, 144-point k-mesh for the optics, 137 bands, k·p interpolation between the k-points): 2.5 min on 4 vCPUs (AMD EPYC)."]}}